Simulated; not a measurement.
{"compound": "Sn(C5H10NS2)2(tBu)2", "formula": "C18H38N2S4Sn", "g_per_mol": 529.5, "ligands_with_charges_guessed_from_their_bond_lengths": {"C5H10NS2": "CC(C)N(C)C(=S)[S-], bound by 1 S", "tBu": "C[C-](C)C, bound by 1 C"}, "crystal": "The start is a measured structure (at 293 K, Muthalib et al., 2010, doi:10.1107/S1600536810007439; COD 2225427). As it's used here, it's in P2/c and is made of molecules, with 2 C18H38N2S4Sn in a primitive cell.", "method": "Plane-wave PAW DFT in VASP 6.6.1, at 520 eV, without spin–orbit coupling. rev-vdW-DF2 relaxed the crystal, with its cell and in its starting symmetry unless a mode at Γ proved clearly unstable, and the free molecule. r²SCAN-D4, r²SCAN+rVV10 and, in all but the dearest crystals, PBE0-D4 are single points on those structures. The compound is taken to stay this crystal and to evaporate whole: melting, other crystal forms, the loss of a ligand and decomposition weren't calculated, so a value doesn't show that it can be sublimed. Each molecule is in a cube that keeps it over 9 Å from its images, with a dipole correction. The crystal's k-mesh is 3×2×1 for its energies, in a primitive cell of 6.8×11.1×15.7 Å, and repeats over at least 10.5 Å for its relaxation. PBE0's exact exchange is cut off at 7 Å in both phases. No larger or smaller molecule was tried in the vapour. Its vibrations weren't calculated, so it has no vapour pressure, and the crystal's stability is untested.", "known_errors": ["In a check against measurements, rev-vdW-DF2 met our marks for enthalpies and temperatures, but missed our mark for changes between like compounds. They're mostly halides, carbonyls, cyclopentadienyls and β-diketonates, with no amide or alkoxide. Some vibrations, single points and gases' shapes were redone after its first scores.", "On 69 measured crystals the enthalpy's mean error was 13% in rev-vdW-DF2, 13% in r²SCAN-D4, 19% in r²SCAN+rVV10 and 11% in PBE0-D4, with biases of +8%, +3%, +17% and +3%. Part of that is the measurements', as two of one compound differ by 13% on average, in the 39 that have several. In rev-vdW-DF2 the change between 92 like pairs was off by 14 kJ/mol (81% of its mean size), with the right sign in 40 of the 53 changes of 10 kJ/mol or more.", "On 29, the kelvins at which a measured pressure is reached were off by 8%, 12%, 8% and 12%, in that order of methods, and the pressures by a mean 1.0, 1.6, 1.0 and 1.7 powers of ten. For the 16 metal-organics, hypothetical packings included, log10 of the calculated pressure over the measured one averaged +1.2, +1.9, +0.1 and +2.4, and 9 M(acac)3's entropies of sublimation were 12 to 20% too high, which r²SCAN+rVV10's high enthalpies offset.", "Hypothetical packings were off by 24% in 25 enthalpies and 15% in 6 temperatures, in rev-vdW-DF2. The worst temperature, ZrBr4's, was off by -44%.", "A second DFT program, our DFT code, repeated 44 early crystals' static energies on the same structures. It differed by a mean 1.5% in r²SCAN+rVV10, but was always lower in rev-vdW-DF2: by 4 to 7% for compounds with carbon, and by up to 18% for halides.", "In small crystals, 680 eV (six tested) or finer grids (five) moved the static energies by 0.6% at most. Another 3 Å on the least vacuum and the mesh's least repeat (eleven) moved them by up to 0.3%, or 2% in SbI3. A larger cell for the vibrations moved six crystals' entropies by up to 1.6%, and their lowest optical modes by up to 7%, but in 39 whose first cell had forces of over 0.04 eV/Å it moved the entropy by up to 6%, and in 17 of those a low mode by 10 to 58%. ", "For a random 30 early molecules of over 35 atoms, a longer search of the gas's shapes, from another seed, gained at most 0.6 kJ/mol (0.3% of the static energy). "], "spin": {"net_unpaired_electrons": "0", "about": "No other spin of the crystal's own molecule was calculated."}, "sublimation": [{"change": "Sn(C5H10NS2)2(tBu)2, crystal → Sn(C5H10NS2)2(tBu)2, gas", "static_energy_kJ_per_mol": {"rev-vdW-DF2": 171.6, "r²SCAN-D4": 150.1, "r²SCAN+rVV10": 174.5, "PBE0-D4": 142.7, "range": "31.8 kJ/mol, 20% of their mean size"}, "enthalpy_at_298_K_kJ_per_mol_guessed_as_2RT_less": {"rev-vdW-DF2": 166.7, "r²SCAN-D4": 145.1, "r²SCAN+rVV10": 169.6, "PBE0-D4": 137.7, "range": "31.9 kJ/mol, 21% of their mean size"}}], "parts_of_the_first_static_energy_kJ_per_mol": {"parting_the_rigid_molecules_in_rev-vdW-DF2": 184.9, "their_relaxing_in_the_gas_in_rev-vdW-DF2": -13.2, "the_D4_term_of_r²SCAN-D4": 100.8, "the_D4_term_of_PBE0-D4": 163.0}, "in_rev-vdW-DF2": {"mean_bonds_Å": {"measured": {"Sn–S": 2.545, "Sn–C": 2.233}, "relaxed_crystal": {"Sn–S": 2.617, "Sn–C": 2.284}, "gas": {"Sn–S": 2.606, "Sn–C": 2.295}}, "crystal": {"density_g_per_cm3": 1.473, "short_contacts_between_molecules_Å": {"S···H": 2.79, "H···H": 2.19, "C···C": 3.43}, "space_group": "P2/c", "hall_symbol": "-P 2yc", "cell_Å_and_degrees": [11.129, 6.845, 18.344, 90.0, 121.339, 90.0], "fractional_sites": "Sn 0.5000 0.5517 0.7500; S 0.2552 0.4569 0.5786; S 0.3804 0.8480 0.6468; N 0.1763 0.7820 0.4851; C 0.2615 0.7008 0.5622; C 0.0833 0.6588 0.4119; C 0.2796 0.0476 0.4431; C 0.0283 0.0737 0.4095; C 0.7679 0.6086 0.7440; C 0.5746 0.4677 0.6078; C 0.6992 0.2532 0.7361; C 0.1761 0.9955 0.4711; C 0.6479 0.4603 0.7047; H 0.1400 0.5269 0.4123; H 0.0488 0.7410 0.3529; H 0.9902 0.6134 0.4142; H 0.2851 0.2075 0.4388; H 0.3857 0.9931 0.4896; H 0.2461 0.9849 0.3800; H 0.9493 0.0112 0.4218; H 0.9935 0.0464 0.3421; H 0.0298 0.2328 0.4186; H 0.8453 0.5694 0.7256; H 0.8228 0.6103 0.8141; H 0.7303 0.7578 0.7205; H 0.6542 0.4391 0.5900; H 0.5280 0.6119 0.5817; H 0.4920 0.3563 0.5765; H 0.7804 0.2144 0.7208; H 0.6135 0.1452 0.7042; H 0.7478 0.2371 0.8055; H 0.2138 0.0625 0.5340"}, "gas": {"Sn(C5H10NS2)2(tBu)2": {"search": "The learned potential OrbMol-v2 relaxed 40 shaken starts, with any groups turned, and no other isomer tried. DFT relaxed the shape that it has in the crystal's start, and the potential's lowest. The second ended lower, by 0.8 kJ/mol.", "ligand_atoms_at_bonding_distance": "Sn has 2 C and 2 S", "dipole_D": 2.15, "structure_Å": "Sn -0.166 0.244 -0.082; S -2.234 -0.630 -1.945; S 0.898 2.592 1.281; S -0.140 -2.309 -0.606; S 1.873 -0.237 1.467; N -1.944 -3.280 -2.275; N 2.968 1.775 2.785; C -1.502 -2.150 -1.676; C 1.986 1.439 1.916; C -1.287 -4.559 -2.015; C 3.876 0.754 3.303; C -2.661 -3.695 -4.610; C -4.247 -4.112 -2.654; C 2.941 3.284 4.750; C 4.527 3.701 2.793; C -1.283 0.506 2.865; C -2.686 -0.938 1.420; C -2.700 1.555 1.068; C 2.333 1.457 -1.595; C 0.085 2.288 -2.368; C 0.930 0.013 -3.041; C -3.094 -3.275 -3.206; C 3.167 3.167 3.242; C -1.860 0.343 1.463; C 0.899 1.069 -1.941; H -0.227 -4.522 -2.311; H -1.791 -5.343 -2.591; H -1.334 -4.813 -0.945; H 3.320 -0.024 3.849; H 4.593 1.226 3.984; H 4.427 0.268 2.483; H -3.509 -3.591 -5.304; H -1.841 -3.057 -4.971; H -2.330 -4.745 -4.648; H -4.532 -3.765 -1.650; H -3.994 -5.183 -2.595; H -5.122 -4.015 -3.314; H 2.998 4.341 5.051; H 1.946 2.902 5.023; H 3.699 2.733 5.328; H 4.612 4.765 3.060; H 4.638 3.610 1.702; H 5.363 3.171 3.276; H -2.128 0.551 3.580; H -0.699 1.429 2.978; H -0.652 -0.349 3.152; H -3.491 -0.852 2.176; H -2.085 -1.824 1.676; H -3.160 -1.103 0.444; H -3.543 1.663 1.778; H -3.132 1.445 0.060; H -2.117 2.489 1.106; H 2.924 0.591 -1.259; H 2.386 2.241 -0.829; H 2.811 1.850 -2.514; H 0.064 3.063 -1.585; H -0.951 2.018 -2.631; H 0.547 2.739 -3.268; H 1.449 0.448 -3.918; H 1.491 -0.883 -2.735; H -0.075 -0.292 -3.363; H -3.416 -2.224 -3.243; H 2.382 3.743 2.729"}}}, "run_times": ["r²SCAN single point on a molecule, to choose its spin, in VASP (63 atoms): 110 s on 16 vCPUs (AMD EPYC).", "rev-vdW-DF2 relaxation of a crystal and its cell in VASP (126 atoms): 480 s on 16 vCPUs (Intel Xeon).", "single points on a crystal, up to r²SCAN+rVV10, in VASP (126 atoms): 508 s on 16 vCPUs (AMD EPYC).", "single points on a crystal, up to PBE0, in VASP (126 atoms): 1,659 s on 16 vCPUs (AMD EPYC).", "rev-vdW-DF2 single point on a molecule in its crystal's shape, in VASP (63 atoms): 206 s on 16 vCPUs (AMD EPYC).", "a search of a molecule's shapes, with the learned potential OrbMol-v2 (63 atoms): 269 s on 8 vCPUs (AMD EPYC).", "rev-vdW-DF2 relaxation of a molecule in VASP, 2 runs (63 atoms): 719 to 1,733 s each on 16 vCPUs (AMD EPYC, Intel Xeon).", "single points on a molecule, up to r²SCAN+rVV10, in VASP (63 atoms): 742 s on 16 vCPUs (AMD EPYC).", "single points on a molecule, up to PBE0, in VASP (63 atoms): 449 s on 16 vCPUs (Intel Xeon)."]}